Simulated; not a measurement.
{"formula": "La4Ru2In", "space_group": "P1", "property": "Bader charges", "method": {"name": "r²SCAN, with Bader's analysis of the density", "program": "our DFT code", "known_error": "In our tests on over 100 crystals, our DFT code's and VASP's mean charges of an element differed by 0.01 e in the median, and by about 0.3 e at most, in perchlorates, where our DFT code's match a calculation with all the electrons."}, "notes": ["Sites are numbered by element in the order of the structure's list, and are given only where an element's atoms differ by 0.05 e or more.", "A Bader charge is not an oxidation state: in a salt it's usually smaller, and in an alloy it also counts how the atoms share the space.", "Our own script averages the atoms' charges, and gives any maximum of the density on a bond between two like atoms of a non-metal or metalloid to those atoms.", "Electrons between the atoms, as in an electride, count as an atom's unless the density has a maximum there."], "caution": "The crystal's structure or ground state is in some doubt; see the notes after the results.", "structure": {"cell": {"a": 7.146, "b": 7.348, "c": 8.761, "alpha": 107.25, "beta": 99.24, "gamma": 105.23}, "sites": [["La", "1a", 0, 0, 0], ["La", "1a", 0.0295, 0.8983, 0.4238], ["La", "1a", 0.2124, 0.6136, 0.7736], ["La", "1a", 0.3984, 0.543, 0.1901], ["La", "1a", 0.5752, 0.3897, 0.5607], ["La", "1a", 0.5499, 0.0412, 0.1235], ["La", "1a", 0.6251, 0.9274, 0.617], ["La", "1a", 0.8377, 0.4587, 0.0041], ["Ru", "1a", 0.22, 0.8471, 0.1502], ["Ru", "1a", 0.5688, 0.6181, 0.8518], ["Ru", "1a", 0.7068, 0.5329, 0.3346], ["Ru", "1a", 0.9241, 0.1845, 0.6525], ["In", "1a", 0.0018, 0.3523, 0.3772], ["In", "1a", 0.3255, 0.2017, 0.8127]], "relaxed_in": "r²SCAN", "starting_structure": "a calculated one from the Alexandria database"}, "values": {"mean_charges_e": {"La": 1.05, "Ru": -1.6, "In": -1.01}, "charges_of_unlike_sites_e": {"La1": 0.96, "La2": 1.19, "La3": 1.08, "La4": 1.0, "La5": 1.11, "La6": 1.01, "La7": 0.92, "La8": 1.14, "Ru1": -1.77, "Ru2": -1.7, "Ru3": -1.5, "Ru4": -1.43, "In1": -0.97, "In2": -1.06}, "mean_basin_volumes_Å3": {"La": 26.9, "Ru": 30.3, "In": 36.4}}, "ground_state": {"method": "r²SCAN", "program": "our DFT code", "energy_above_hull_meV_per_atom": 69, "magnetic_order": "none"}, "notes_on_the_results": {"notes": ["The remaining notes are on the crystal's structure and ground state.", "The crystal's relaxation moved far from the starting structure."]}, "run_times": {"this_property": ["Our DFT code, r²SCAN single point with Bader charges (14 atoms, 245 k-points): 77 s on 16 vCPUs (AMD EPYC)."]}}